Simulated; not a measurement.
{"formula": "LiCdPO4", "space_group": "Pnma", "property": "relaxed structure and formation energy", "method": {"name": "r²SCAN", "program": "dft", "known_error": "On oxides and halides in our tests, it missed measured formation enthalpies by 0.07 eV per atom and volumes by 1% on average. Its competing phases and elements may have used any of our builds. Put on one zero, their energies agreed within 0.13 meV per atom in nine of ten, but about one magnetic run in fifty ended in another state."}, "notes": ["A learned potential took the relaxation's first steps, and DFT finished it. No distortion of lower symmetry was looked for, except any that an order of spins or orbitals brings, so the crystal may be unstable against one.", "The hull is built from a list of measured and predicted phases of these elements, in the same method. Most of those were relaxed by a learned potential and then loosely by DFT, which in a few left the potential's cell as it was.", "A label such as O1 counts that element's sites, in the structure's order.", "The formation energy is relative to bcc Li, hcp Cd, black P (measured enthalpies usually start from red P or else from white P, which lies higher) and O₂ molecules.", "The gap in r²SCAN is typically 20 to 30% too narrow, by our tests."], "structure": {"cell": {"a": 10.726, "b": 6.302, "c": 4.784}, "sites": [["Li", "4a", 0, 0, 0], ["Cd", "4c", 0.2174, 0.25, 0.4538], ["P", "4c", 0.413, 0.25, 0.8957], ["O", "4c", 0.0459, 0.25, 0.7285], ["O", "4c", 0.4099, 0.25, 0.2142], ["O", "8d", 0.1542, 0.5543, 0.2646]], "relaxed_in": "r²SCAN", "before_relaxation": {"source": "a calculated one from the Materials Project", "space_group": "Pnma", "cell": {"a": 10.933, "b": 6.375, "c": 4.864}, "sites": [["Li", "4a", 0, 0, 0], ["Cd", "4c", 0.2164, 0.25, 0.458], ["P", "4c", 0.4118, 0.25, 0.8963], ["O", "4c", 0.0436, 0.25, 0.726], ["O", "4c", 0.4079, 0.25, 0.2122], ["O", "8d", 0.1543, 0.5547, 0.2643]]}}, "values": {"formation_energy_eV_per_atom": -2.253, "energy_above_hull_meV_per_atom": 0, "cohesive_energy_eV_per_atom": 4.74, "band_gap_eV": 4.07, "gap_is_direct": false, "least_direct_gap_eV": 4.08, "density_g_per_cm3": 4.4, "volume_Å3_per_atom": 11.55, "magnetic_order": "none", "dimensions_of_bonding": 3, "is_polar": false, "nearest_neighbours_Å": {"P–O": 1.52, "Li–O": 2.1, "Cd–O": 2.23}, "neighbours": {"Li": "6 O (2 at 2.10, 2 at 2.11 and 2 at 2.30 Å) [LiO₆ octahedron, angles 72 to 108°]", "Cd": "6 O at 2.23 to 2.37 Å [CdO₆ octahedron, angles 63 to 119°]", "P": "4 O (1 at 1.52, 1 at 1.54 and 2 at 1.56 Å)", "O1": "1 P at 1.54 Å, 2 Li at 2.10 Å and 1 Cd at 2.26 Å", "O2": "1 P at 1.52 Å, 2 Li at 2.30 Å and 1 Cd at 2.36 Å", "O3": "1 P at 1.56 Å, 1 Li at 2.11 Å and 2 Cd at 2.23 and 2.37 Å"}, "shortest_distances_of_other_pairs_Å": {"Li–Li": 3.15, "Li–Cd": 3.42}, "lowest_mixture_of_other_formulas": [{"formula": "Cd3(PO4)2", "space_group": "P2_1/c", "share_of_atoms": 0.619, "formation_energy_eV_per_atom": -2.045, "structure_is_from": "the Materials Project"}, {"formula": "Li3PO4", "space_group": "Pmn2_1", "share_of_atoms": 0.381, "formation_energy_eV_per_atom": -2.588, "structure_is_from": "the Materials Project"}], "energy_above_that_mixture_meV_per_atom": -1}, "measured": ["Measured at an unlisted temperature, in space group Pna2_1: a = 10.713 Å, b = 4.801 Å and c = 6.284 Å (Acta Crystallographica C 44, 1357, 1988; COD 2020182). The relaxed volume is 0.1% larger. The relaxed crystal is more symmetric than the measured one: its cell's shape differs by strains of up to 0.4%, and its atoms are displaced by up to 0.07 Å.", "Measured on LiCdPO4 (Pna21): volume 11.54 Å³/atom (diffraction)."], "notes_on_the_results": {"notes": ["Through its 6 O, Li shares edges with 2 Li, 2 Cd and 2 P, and corners with 4 Cd and 2 P. Through its 6 O, Cd shares edges with 2 Li and 1 P, and corners with 4 Li, 4 Cd (Cd–O–Cd 122°) and 4 P. Through its 4 O, P shares edges with 2 Li and 1 Cd, and corners with 2 Li and 4 Cd.", "Another structure of this formula, a measured one (COD 2020182) in space group Pna2_1, is level with the crystal, and has nearly the same volume.", "The relaxed crystal is itself among the listed phases, one from the Materials Project, and the Materials Project or the COD lists a sample in its space group.", "No moments survive from a start with parallel spins.", "The band gap is indirect, from the zone-boundary point k = (0, 0.5, 0.5) to Γ. The least direct gap lies at Γ. Here k is in the reciprocal axes of the conventional cell."]}, "run_times": {"relaxation_and_ground_state": ["The learned potential PET-MAD, first guess at the structure, which DFT may not use (28 atoms): 15 s on 4 vCPUs (AMD EPYC).", "r²SCAN single point (28 atoms, 36 k-points, spin-polarised): 20 s on 4 vCPUs (AMD EPYC).", "r²SCAN single point (28 atoms, 120 k-points): 10 s on 16 vCPUs (AMD EPYC).", "r²SCAN relaxation (28 atoms, 36 k-points, 5 steps): 10 s on 16 vCPUs (AMD EPYC).", "r²SCAN single point with band energies (28 atoms, 36 k-points, bands at 68 k-points): 12 s on 16 vCPUs (AMD EPYC).", "r²SCAN single point with band energies (28 atoms, 36 k-points, bands at 15 k-points): 20 s on 4 vCPUs (AMD EPYC).", "Together these used 12 vCPU-minutes."]}}